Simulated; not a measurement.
{"material": "amorphous SiO₂/largely crystalline HfO₂ with an oxide layer of W, at 10.9×10¹⁴ cations/cm²", "family": "thinner and thicker dipole layers between amorphous silica and largely crystalline hafnia", "design": {"dopant": "W", "codopant": null, "share": 50, "cations": 12}, "added_cations_1e14_per_cm2": {"W": 10.88}, "method": "Learned potentials made this structure. NEP89 quenched the two films, and PET-MAD relaxed them, and then, with every mass set to 25 u, melted the middle of the stack at 5000 K, held it at 3200 K for 4.5 ps, cooled it to 1400 K in 9 ps and then to 100 K, and relaxed it. r²SCAN at 500 eV (PAW, Γ point, dipole correction) then relaxed it for up to 12 steps, towards 0.12 eV/Å. Atoms tagged 0 stayed where the potentials put them, and those tagged 2 moved as one body. The undoped stacks' and crystalline oxides' values were calculated beforehand in the DFT code, with the same PAW files. A threshold shift is the vacuum step of a blank, which is the same stack with a layer of HfO₂, less this stack's. Each film's order is measured by the strongest Bragg peak of its outermost 12 cations, which is 1 in a perfect crystal. With only that many atoms, even a glass has a sizeable peak by chance. They are mostly atoms that are held during the melt, so either film can be less ordered nearer the layer. A cell counts only if a chain of bonds to oxygen joins the silica to the hafnia. By our own rule, a bond is within 1.25 times the sum of two covalent radii, or 3.1 Å for Ag, Cd, Hg, Tl, Pb, Bi and Po. This test wasn't applied to the blank's cells, or to those of the check against measurements. The blank's layer has as many cations as this one. What HSE06 adds to the blank is taken from a blank with eight.", "check_against_measurements": "At this dose the method failed its check. With La, Al and Y, mean shifts from the blank were 0.37 V off, where predicting no shift gives 0.29, though the three came out in the measured order. From the stack with no layer, which wasn't the check's zero, they were 0.20 V off. The measured values were interpolated or scaled from other doses, and the other elements and quantities are unchecked at this one. No measured shift was compared for W.", "limits": "There is no silicon channel, gate metal or fixed charge, and the layer was put at the interface by hand. The potentials have no explicit long-range electrostatics. PET-MAD's energies favour large dipoles more than r²SCAN's do, so it probably exaggerates differences between layers. The slab's free faces can set its gap. The melt's height is fixed by an assumed volume for each oxide, which the added thickness mostly repeats.", "zero_of_the_shifts": "The blank only adds HfO₂ to HfO₂, which should shift nothing, yet its vacuum step lies 0.41 ± 0.05 V from that of the stack with no layer, for an unknown cause. So the zero of these shifts is unsure by about that much, and those from the blank were mostly more negative than the measured ones. This layer's mean shift is negative from the blank and positive from the stack with no layer, so the calculation doesn't show which way it moves a threshold.", "threshold_shift_of_all_cells_V": {"mean": -0.392, "standard_error": 0.086, "cells": 108, "mean_from_the_stack_with_no_layer": 0.01}, "r2SCAN": {"vacuum_step_hafnia_less_silica_eV": -2.085, "slab_gap_eV": 2.129, "highest_filled_state_shares": {"Si": 0.0, "O": 0.94, "Hf": 0.05, "W": 0.02}, "lowest_empty_state_shares": {"Si": 0.01, "O": 0.38, "Hf": 0.02, "W": 0.6}, "threshold_shift_V": -0.165, "largest_force_left_eV_per_angstrom": 0.114, "dopants": {"W": {"effective_coordination_number": 4.62, "oxygen_bond_angstrom": 1.845, "share_of_its_oxygens_on_Si": 0.17, "share_of_its_oxygens_on_Hf": 0.36}}, "strongest_Bragg_peak_of_the_outermost": {"Hf": 1.0, "Si": 0.67}, "fewest_bonds_to_cut_to_part_the_films": 4, "Si_O_Si_bridges": 44, "oxygens_on_one_Si": 8, "O_O_bonds": 0}, "structure_from_the_learned_potentials": {"cell_angstrom": [10.5, 10.5, 33.0], "elements": "Si O O O O Si Si O O O Si O Si O O Si Si O Si Si O O O O O O O Si O O Si O O O O O O O Si O Si Si O O Si O Si O O O O Si O O O O Si O O O Si O O Si O O Si O O Si Si Si O Hf Hf O O O O O O O O Hf O Hf O O O O O Hf O Hf O Hf O O O O O Hf Hf O O Hf Hf O O O O O Hf Hf O O O O Hf Hf O O O O Hf Hf O O O O Hf Hf O O Hf Hf O Hf Hf O O O Hf O W W O O O O O W O O O W W O O O O W O W O O O W O O W O O O O O O O O O O W W O O O O O W O O O", "tags": "000001011011011100101010101100101100001101100101011011011110000110100100221222121111112221212121122121112212111222111122122112111222222112212211111111111111111111111111111111111111111111111111", "positions_angstrom": [[2.89, 8.423, 5.873], [7.888, 6.806, 6.221], [8.286, 2.009, 7.2], [9.665, 8.575, 5.725], [4.387, 8.602, 5.298], [9.028, 2.831, 11.551], [6.776, 9.222, 8.755], [4.161, 3.537, 9.754], [6.379, 9.929, 18.312], [8.072, 8.752, 7.891], [0.376, 9.475, 12.207], [0.45, 5.411, 10.066], [1.938, 3.24, 6.94], [7.23, 0.128, 9.445], [8.489, 6.226, 13.563], [9.339, 5.28, 9.907], [1.843, 8.073, 8.414], [3.144, 2.26, 6.461], [9.517, 6.62, 12.356], [1.388, 6.0, 6.415], [5.917, 2.025, 10.639], [4.971, 0.527, 5.708], [1.904, 8.994, 12.372], [1.742, 9.541, 5.516], [8.731, 3.825, 10.302], [8.966, 5.626, 8.41], [8.724, 6.326, 10.973], [6.586, 9.992, 16.635], [0.643, 9.047, 7.873], [0.4, 2.81, 6.636], [0.543, 1.201, 10.174], [2.182, 4.626, 6.177], [4.307, 8.423, 11.547], [8.806, 3.714, 12.919], [7.006, 9.18, 5.463], [5.868, 2.868, 6.152], [1.496, 6.551, 7.946], [10.315, 5.756, 6.118], [2.78, 8.046, 11.401], [6.381, 8.266, 10.014], [8.16, 8.385, 6.296], [6.902, 0.787, 10.888], [8.184, 1.465, 11.571], [10.125, 0.452, 6.245], [8.85, 5.644, 6.786], [2.147, 1.554, 10.115], [0.329, 9.528, 6.335], [2.18, 8.334, 9.925], [4.987, 1.571, 8.212], [0.021, 2.305, 11.257], [0.319, 5.657, 12.574], [9.874, 1.693, 7.217], [0.221, 10.241, 10.786], [6.253, 10.173, 11.838], [2.157, 7.042, 5.438], [6.515, 7.789, 12.806], [5.908, 8.598, 11.572], [2.148, 3.947, 11.259], [9.927, 8.171, 12.288], [5.635, 9.435, 7.628], [4.702, 1.822, 6.619], [6.578, 3.609, 8.514], [3.113, 8.473, 7.49], [1.4, 5.362, 11.39], [8.303, 7.179, 15.967], [1.97, 3.516, 8.525], [2.617, 3.121, 9.95], [10.328, 1.296, 8.702], [8.047, 4.34, 6.322], [5.448, 2.713, 9.28], [7.188, 3.207, 7.044], [5.518, 9.542, 6.014], [3.46, 2.098, 25.874], [10.459, 0.627, 27.268], [1.656, 7.44, 22.224], [6.955, 2.097, 25.879], [5.204, 4.585, 27.644], [5.21, 7.026, 27.695], [5.168, 8.913, 24.039], [5.211, 9.834, 27.641], [1.713, 0.796, 23.985], [8.84, 7.635, 20.692], [4.942, 5.269, 22.11], [3.36, 10.021, 23.525], [6.981, 1.144, 21.934], [10.476, 4.92, 23.619], [10.456, 4.625, 25.687], [10.454, 7.349, 25.882], [10.464, 9.876, 25.683], [8.981, 8.556, 23.928], [1.712, 9.831, 27.638], [2.514, 0.651, 19.812], [3.457, 4.626, 25.689], [3.493, 4.788, 23.544], [10.457, 2.1, 25.881], [6.798, 4.888, 23.598], [1.611, 8.742, 23.941], [3.458, 7.346, 25.885], [8.705, 4.585, 27.643], [5.219, 6.254, 24.132], [6.962, 7.344, 25.876], [1.606, 2.213, 22.499], [5.335, 7.44, 22.474], [1.636, 3.537, 24.056], [1.712, 1.773, 27.691], [3.46, 0.627, 27.266], [5.372, 2.51, 21.884], [8.703, 7.029, 27.702], [1.514, 2.421, 20.285], [7.074, 3.614, 22.028], [8.77, 3.454, 24.02], [3.464, 9.871, 25.684], [6.958, 5.879, 27.271], [8.706, 3.215, 26.17], [5.274, 3.486, 24.009], [0.608, 2.704, 17.998], [1.8, 6.016, 23.761], [10.403, 1.12, 22.173], [6.956, 0.629, 27.27], [8.707, 8.465, 26.167], [8.601, 0.657, 23.82], [1.705, 4.581, 27.643], [8.711, 9.838, 27.635], [3.519, 8.362, 22.198], [8.673, 2.218, 22.373], [1.707, 8.462, 26.167], [7.125, 6.347, 22.095], [4.926, 0.852, 23.252], [6.387, 2.343, 18.161], [5.205, 1.778, 27.697], [5.206, 3.217, 26.169], [5.21, 8.463, 26.168], [1.701, 7.024, 27.697], [6.958, 9.875, 25.686], [10.453, 5.877, 27.273], [6.729, 10.349, 23.523], [5.032, 6.959, 20.28], [1.708, 3.215, 26.167], [3.454, 5.877, 27.274], [8.623, 5.979, 23.889], [8.705, 1.778, 27.696], [6.959, 4.622, 25.688], [10.467, 10.173, 23.585], [7.015, 8.738, 22.334], [10.485, 3.341, 19.642], [7.432, 4.484, 14.004], [4.891, 3.891, 20.046], [0.061, 1.103, 15.962], [10.478, 10.48, 13.413], [10.295, 6.506, 22.316], [1.342, 7.543, 20.207], [8.599, 7.39, 22.489], [2.792, 8.053, 14.728], [8.863, 10.035, 19.634], [3.803, 9.942, 18.705], [1.186, 6.512, 18.454], [10.117, 8.909, 19.888], [10.174, 7.768, 18.411], [8.37, 1.417, 14.307], [0.019, 3.673, 21.972], [3.425, 3.103, 22.27], [1.654, 1.782, 16.689], [2.685, 0.444, 21.729], [7.308, 3.758, 17.539], [4.81, 1.341, 20.098], [2.164, 2.935, 15.578], [8.126, 10.36, 16.433], [5.046, 0.7, 18.383], [9.103, 2.432, 20.268], [0.11, 9.034, 21.824], [1.924, 8.835, 15.961], [0.64, 5.587, 17.123], [5.395, 0.634, 16.473], [2.179, 7.838, 17.481], [6.374, 5.147, 17.84], [0.218, 8.913, 15.563], [2.56, 6.46, 11.583], [2.678, 5.645, 21.513], [8.31, 9.135, 14.191], [6.167, 3.723, 13.196], [2.865, 5.648, 18.878], [9.285, 0.115, 14.88], [7.27, 7.633, 14.685], [6.39, 5.896, 14.656], [2.435, 0.106, 16.098], [6.118, 8.723, 15.73], [0.307, 5.108, 19.685], [7.63, 3.686, 15.684], [4.084, 5.454, 20.295], [3.119, 1.716, 17.986], [0.97, 10.128, 19.293], [8.867, 3.959, 18.349]]}, "structure_after_r2SCAN": {"cell_angstrom": [10.5, 10.5, 33.0], "elements": "Si O O O O Si Si O O O Si O Si O O Si Si O Si Si O O O O O O O Si O O Si O O O O O O O Si O Si Si O O Si O Si O O O O Si O O O O Si O O O Si O O Si O O Si O O Si Si Si O Hf Hf O O O O O O O O Hf O Hf O O O O O Hf O Hf O Hf O O O O O Hf Hf O O Hf Hf O O O O O Hf Hf O O O O Hf Hf O O O O Hf Hf O O O O Hf Hf O O Hf Hf O Hf Hf O O O Hf O W W O O O O O W O O O W W O O O O W O W O O O W O O W O O O O O O O O O O W W O O O O O W O O O", "tags": "000001011011011100101010101100101100001101100101011011011110000110100100221222121111112221212121122121112212111222111122122112111222222112212211111111111111111111111111111111111111111111111111", "positions_angstrom": [[2.89, 8.423, 5.873], [7.888, 6.806, 6.221], [8.286, 2.009, 7.2], [9.665, 8.575, 5.725], [4.387, 8.602, 5.298], [9.049, 2.783, 11.529], [6.776, 9.222, 8.755], [4.161, 3.526, 9.76], [6.302, 9.801, 18.271], [8.072, 8.752, 7.891], [0.37, 9.402, 12.18], [0.451, 5.404, 10.075], [1.938, 3.24, 6.94], [7.225, 0.122, 9.444], [8.502, 6.163, 13.587], [9.346, 5.235, 9.893], [1.843, 8.073, 8.414], [3.144, 2.26, 6.461], [9.513, 6.551, 12.36], [1.388, 6.0, 6.415], [5.913, 2.013, 10.638], [4.971, 0.527, 5.708], [1.889, 8.908, 12.39], [1.742, 9.541, 5.516], [8.786, 3.754, 10.256], [8.966, 5.626, 8.41], [8.698, 6.215, 11.004], [6.487, 9.923, 16.6], [0.643, 9.047, 7.873], [0.4, 2.81, 6.636], [0.555, 1.165, 10.163], [2.182, 4.626, 6.177], [4.306, 8.405, 11.562], [8.801, 3.667, 12.898], [7.006, 9.18, 5.463], [5.868, 2.868, 6.152], [1.496, 6.551, 7.946], [10.315, 5.756, 6.118], [2.788, 8.005, 11.393], [6.38, 8.255, 10.01], [8.16, 8.385, 6.296], [6.893, 0.77, 10.885], [8.187, 1.431, 11.554], [10.125, 0.452, 6.245], [8.85, 5.644, 6.786], [2.157, 1.524, 10.093], [0.329, 9.528, 6.335], [2.186, 8.319, 9.928], [4.987, 1.571, 8.212], [0.041, 2.238, 11.286], [0.339, 5.625, 12.589], [9.874, 1.693, 7.217], [0.243, 10.199, 10.78], [6.261, 10.145, 11.839], [2.157, 7.042, 5.438], [6.512, 7.728, 12.784], [5.909, 8.572, 11.564], [2.139, 3.905, 11.258], [9.905, 8.107, 12.238], [5.635, 9.435, 7.628], [4.702, 1.822, 6.619], [6.578, 3.609, 8.514], [3.113, 8.473, 7.49], [1.407, 5.326, 11.39], [8.216, 7.086, 16.002], [1.97, 3.516, 8.525], [2.619, 3.095, 9.938], [10.328, 1.296, 8.702], [8.047, 4.34, 6.322], [5.451, 2.71, 9.277], [7.188, 3.207, 7.044], [5.518, 9.542, 6.014], [3.217, 1.836, 25.987], [10.216, 0.365, 27.38], [1.437, 7.164, 22.345], [6.713, 1.835, 25.991], [4.962, 4.323, 27.757], [4.968, 6.764, 27.808], [4.925, 8.646, 24.152], [4.969, 9.572, 27.753], [1.496, 0.539, 24.072], [8.673, 7.498, 20.859], [4.685, 5.009, 22.221], [3.134, 9.758, 23.639], [6.756, 0.856, 22.054], [10.241, 4.652, 23.729], [10.214, 4.363, 25.8], [10.211, 7.087, 25.994], [10.222, 9.614, 25.796], [8.759, 8.296, 23.997], [1.469, 9.569, 27.751], [2.412, 0.426, 19.908], [3.214, 4.364, 25.801], [3.245, 4.516, 23.66], [10.215, 1.838, 25.994], [6.537, 4.621, 23.713], [1.387, 8.48, 24.075], [3.215, 7.084, 25.997], [8.463, 4.323, 27.755], [4.982, 5.994, 24.24], [6.719, 7.082, 25.988], [1.386, 1.958, 22.587], [5.086, 7.176, 22.575], [1.394, 3.27, 24.157], [1.469, 1.511, 27.803], [3.218, 0.365, 27.378], [5.145, 2.22, 21.995], [8.461, 6.767, 27.814], [1.304, 2.147, 20.383], [6.826, 3.336, 22.156], [8.562, 3.185, 24.12], [3.221, 9.609, 25.796], [6.715, 5.617, 27.384], [8.463, 2.953, 26.282], [5.03, 3.23, 24.128], [0.495, 2.464, 18.095], [1.564, 5.756, 23.892], [10.173, 0.877, 22.292], [6.714, 0.367, 27.382], [8.464, 8.203, 26.279], [8.374, 0.386, 23.93], [1.462, 4.319, 27.756], [8.469, 9.576, 27.747], [3.277, 8.097, 22.318], [8.434, 1.945, 22.487], [1.464, 8.2, 26.279], [6.883, 6.066, 22.17], [4.71, 0.59, 23.395], [6.189, 2.205, 18.147], [4.963, 1.516, 27.81], [4.964, 2.955, 26.282], [4.968, 8.201, 26.28], [1.459, 6.762, 27.809], [6.716, 9.613, 25.799], [10.21, 5.615, 27.385], [6.498, 10.076, 23.652], [4.776, 6.704, 20.391], [1.466, 2.953, 26.28], [3.212, 5.615, 27.387], [8.366, 5.715, 24.004], [8.463, 1.516, 27.809], [6.716, 4.36, 25.8], [10.262, 9.926, 23.699], [6.762, 8.45, 22.471], [10.285, 3.098, 19.745], [7.398, 4.412, 13.966], [4.685, 3.664, 20.141], [0.005, 0.977, 15.976], [10.462, 10.365, 13.424], [10.056, 6.264, 22.454], [1.145, 7.244, 20.315], [8.335, 7.11, 22.604], [2.755, 7.917, 14.826], [8.82, 9.884, 19.742], [3.716, 9.736, 18.739], [0.974, 6.293, 18.527], [10.012, 8.703, 20.028], [9.986, 7.54, 18.54], [8.372, 1.342, 14.227], [-0.179, 3.432, 22.054], [3.21, 2.832, 22.374], [1.571, 1.625, 16.794], [2.533, 0.21, 21.819], [7.188, 3.561, 17.51], [4.716, 1.099, 20.162], [2.135, 2.778, 15.711], [8.004, 10.36, 16.362], [4.919, 0.525, 18.409], [8.871, 2.249, 20.378], [0.067, 8.846, 21.91], [1.838, 8.643, 16.059], [0.421, 5.345, 17.216], [5.238, 0.505, 16.496], [1.999, 7.583, 17.571], [6.353, 4.992, 17.875], [0.162, 8.749, 15.592], [2.578, 6.417, 11.561], [2.43, 5.353, 21.64], [8.311, 9.033, 14.186], [6.15, 3.672, 13.122], [2.616, 5.368, 18.983], [9.25, 0.046, 14.853], [7.251, 7.557, 14.674], [6.359, 5.816, 14.612], [2.33, -0.091, 16.258], [6.075, 8.654, 15.671], [0.042, 4.864, 19.767], [7.499, 3.556, 15.644], [3.836, 5.195, 20.404], [3.029, 1.546, 18.094], [0.92, 9.834, 19.384], [8.759, 3.611, 18.326]]}, "notes_on_the_results": {"note": "This is one small cell. Its step scatters from cell to cell by 0.6 to 1.2 V, depending on the layer, so only the mean of many is a prediction. A state's shares are as the DFT code divides it among the atoms, and another division would give other shares. In 25 of the 108 cells in the mean, cutting 3 bonds or fewer would part the two films. The other 83 have a mean shift of −0.36 ± 0.10 V."}, "run_times": ["melt and quench of 2 cells with the learned potential PET-MAD, 64 runs (192 atoms): 2,823 to 6,207 s each on 4 vCPUs (AMD EPYC, Intel Xeon).", "r²SCAN relaxation, 128 runs (192 atoms): 179 to 1,510 s each on 16 vCPUs (AMD EPYC, Intel Xeon).", "HSE06 single point, 4 runs (192 atoms): 663 to 1,367 s each on 16 vCPUs (AMD EPYC, Intel Xeon)."]}